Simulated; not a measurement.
{"material": "amorphous Se", "nominal_atomic_percent": {"Se": 100.0}, "how_its_cells_were_made": "A learned potential (a NEP) cooled 6 melts of about 100 atoms (starting temperature 1200 K) at 0.7 K/ps, under 0.3 GPa, and another, PET-MAD, annealed them. VASP, in r²SCAN+rVV10 without spin, then relaxed each glass's atoms and volume at 0 K. The melts were cooled under a load, which was chosen to bring six trial glasses near their measured densities. So fast a quench leaves more disorder than a real glass has, and the composition may really crystallise or unmix.", "cell": "Number 2 of 6. One cell's values scatter about the glass's.", "atoms_in_the_cell": {"Se": 100}, "structure": {"method": "A learned potential's quench, last relaxed in r²SCAN+rVV10 by our DFT code.", "cubic_cell_side_angstrom": 14.694, "positions_angstrom": {"Se": [[6.33, 0.63, 0.07], [1.3, 5.24, 9.4], [12.95, 7.65, 12.49], [4.94, 7.6, 8.83], [6.49, 11.45, 7.1], [10.88, 3.61, 14.41], [8.68, 14.44, 2.88], [14.69, 3.34, 14.59], [8.94, 6.04, 1.63], [1.79, 9.01, 7.49], [6.3, 4.04, 2.18], [1.48, 13.68, 7.69], [14.52, 14.05, 12.2], [10.16, 2.44, 7.7], [1.68, 14.59, 0.93], [5.36, 3.13, 4.21], [2.46, 6.04, 3.86], [2.6, 5.49, 11.44], [10.44, 11.25, 7.11], [10.01, 9.64, 10.67], [1.52, 8.61, 13.05], [9.55, 1.68, 14.31], [7.85, 8.95, 9.98], [4.06, 3.19, 13.61], [10.79, 13.77, 3.74], [4.91, 1.54, 9.53], [8.66, 1.47, 11.03], [8.07, 8.69, 5.75], [4.28, 11.36, 11.52], [2.88, 9.02, 0.27], [12.26, 9.98, 7.81], [4.84, 12.07, 5.54], [7.37, 2.43, 5.24], [0.62, 8.65, 3.81], [5.3, 11.07, 3.49], [4.69, 0.98, 13.12], [8.96, 5.86, 7.86], [0.39, 5.64, 0.13], [1.56, 2.96, 9.08], [6.25, 7.52, 3.25], [2.28, 5.6, 6.12], [13.78, 3.6, 3.59], [2.76, 11.35, 0.37], [11.26, 0.33, 7.65], [3.61, 2.64, 7.92], [7.38, 7.61, 11.85], [5.37, 4.63, 12.3], [10.64, 4.41, 1.92], [8.61, 12.74, 9.67], [12.18, 9.79, 13.1], [7.88, 13.41, 7.52], [11.81, 1.02, 4.44], [2.97, 7.8, 11.37], [11.36, 8.33, 9.28], [2.66, 3.88, 2.78], [12.71, 1.93, 2.38], [13.6, 7.21, 6.72], [13.19, 7.93, 4.52], [7.32, 0.14, 4.73], [0.75, 10.22, 9.24], [9.26, 6.6, 5.7], [9.66, 10.29, 5.11], [3.45, 0.55, 2.37], [7.5, 14.11, 11.2], [11.09, 14.58, 14.66], [10.44, 6.06, 11.63], [14.52, 11.59, 2.5], [13.41, 1.29, 8.02], [6.78, 4.82, 7.68], [5.25, 13.94, 1.67], [12.96, 6.6, 14.65], [6.3, 9.23, 13.23], [10.41, 11.25, 1.14], [0.92, 10.84, 4.52], [14.67, 0.17, 6.35], [14.45, 12.05, 8.21], [10.5, 9.15, 2.14], [8.66, 4.47, 11.22], [12.43, 14.14, 11.12], [4.55, 12.15, 13.72], [9.84, 7.74, 0.32], [14.65, 5.13, 6.42], [1.21, 2.65, 4.12], [4.05, 9.56, 7.99], [5.3, 6.03, 1.59], [5.53, 6.52, 6.75], [0.03, 2.92, 12.28], [12.05, 4.93, 10.36], [4.73, 13.97, 8.92], [7.58, 4.48, 13.32], [3.09, 13.03, 10.32], [10.97, 13.26, 12.75], [14.01, 10.89, 14.06], [7.83, 11.03, 13.11], [8.15, 1.92, 8.71], [8.16, 11.72, 0.63], [4.4, 8.88, 3.8], [0.46, 11.8, 12.2], [14.64, 13.9, 2.38], [12.53, 2.86, 11.38]]}}, "density": {"method": "The volume that VASP's r²SCAN+rVV10 gave after the learned potential's quench.", "known_error": "It was about 4% under the measured density in 32 chalcogenide glasses and films.", "g_per_cm3": 4.13}, "thermal_conductivity": {"method": "Calculated by the harmonic theory of Allen and Feldman, in r²SCAN+rVV10 without spin, by our plane-wave PAW DFT code. That relaxed the cell's atoms again at its volume, to 0.003 eV/Å, and found its force constants by perturbation theory, at 300 eV and Γ. They were interpolated to 4×4×4 wavevectors, with the long-ranged forces of the Born charges. A mode's diffusivity sums its couplings to the others by the heat flux, and we gave that sum's delta function a Gaussian's standard deviation of 0.33 meV, which is four spacings of the lower half of the modes. The modes have Bose–Einstein statistics, and the structure is frozen at every temperature. Anharmonicity, the long free paths of sound waves, any electrons' heat and a film's interfaces are left out.", "known_error": "It usually reads low, and it failed its check on changes. For about 35 chalcogenide glasses and films at room temperature, it gave a median of about 0.75 of the measured value, and 0.6 to 1.15 for eight in ten. Most bulk selenides read about 0.7, as did Ge₂Sb₂Te₅, the best-measured film, while one laboratory's films and two Te-rich glasses mostly read high. It followed the changes among bulk Ge–Ga–Se glasses, but among like tellurides it did worse than assuming none. Other temperatures are unchecked, and many such glasses soften or crystallise below 600 K.", "at_300_k_w_per_m_k": 0.139, "along_x_y_and_z_at_300_k_w_per_m_k": [0.141, 0.176, 0.0986], "by_temperature_w_per_m_k": {"100 K": 0.127, "150 K": 0.134, "200 K": 0.137, "250 K": 0.138, "300 K": 0.139, "400 K": 0.14, "500 K": 0.14, "600 K": 0.14}}, "dielectric_response": {"method": "Perturbation theory in r²SCAN+rVV10 by our DFT code, on one shifted k-point, with the ions' part from the harmonic modes at Γ. One soft mode can dominate that part in a cell.", "known_error": "These weren't checked against measurements, and defect levels in a quenched cell's gap can inflate them. In 99 chalcogenide cells the electronic constant was a median 6% above that of a method in VASP, and the static one 9%.", "electronic_dielectric_constant": 7.12, "static_dielectric_constant": 8.29, "mean_born_charges_e": {"Se": 0.0}}, "run_times": ["r²SCAN+rVV10 relaxation, perturbation theory with a field and Allen–Feldman sums in our DFT code (100 atoms): 1,436 s on 16 vCPUs (AMD EPYC)."]}